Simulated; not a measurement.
{"formula": "Hf4Te5S", "space_group": "C2/m", "property": "electric field gradients and quadrupole couplings", "method": {"name": "r²SCAN+rVV10", "program": "dft", "known_error": "In our tests on 74 crystals, 83 quadrupole couplings of various elements lay typically 10% from the measured ones, and within 25% four times in five, though small ones can be far off."}, "notes": ["The gradients are for atoms at rest. Vzz is the tensor's principal value of largest size. A coupling is the size of eQVzz/h, for the isotope's tabulated quadrupole moment Q (Stone, IAEA, INDC(NDS)-0833, 2021). A site's number counts its element's sites in the structure's order.", "Spin–orbit coupling is left out, which can move the gradients at and beside Hf and Te. In our tests it moved some heavy elements' by next to nothing, and Bi's in Bi₂Se₃ by over half."], "caution": "Some of these results are doubtful; see the notes after them.", "values": {"sites": {"Hf1": {"Vzz_1e21_V_per_m2": 14.5, "asymmetry": 0.59, "isotope": "177Hf", "quadrupole_coupling_size_MHz": 1182, "highest_NQR_line_MHz": 244}, "Hf2": {"Vzz_1e21_V_per_m2": -12.3, "asymmetry": 0.66, "isotope": "177Hf", "quadrupole_coupling_size_MHz": 1003, "highest_NQR_line_MHz": 205}, "Te1": {"Vzz_1e21_V_per_m2": -28.5, "asymmetry": 0.47}, "Te2": {"Vzz_1e21_V_per_m2": 10.7, "asymmetry": 0.47}, "Te3": {"Vzz_1e21_V_per_m2": 3.17, "asymmetry": 0.92}, "S": {"Vzz_1e21_V_per_m2": -1.68, "asymmetry": 0.51, "Vzz_axis": "towards a neighbouring Hf", "isotope": "33S", "quadrupole_coupling_size_MHz": 2.81, "highest_NQR_line_MHz": 1.46}}}, "structure": {"cell": {"a": 17.277, "b": 3.855, "c": 7.876, "beta": 102.56}, "sites": [["Hf", "4i", 0.1466, 0, 0.571], ["Hf", "4i", 0.499, 0, 0.7113], ["Te", "2a", 0, 0, 0], ["Te", "4i", 0.3282, 0, 0.6825], ["Te", "4i", 0.3342, 0, 0.1582], ["S", "2c", 0, 0, 0.5]], "relaxed_in": "r²SCAN+rVV10", "starting_structure": "a calculated one from the Alexandria database"}, "ground_state": {"method": "r²SCAN+rVV10", "program": "dft", "energy_above_hull_meV_per_atom": 71, "magnetic_order": "none"}, "notes_on_the_results": {"notes": ["By Löwdin's projections, S's p orbital along the axis of Vzz holds 1.48 electrons, and the two across it 1.47 each on average. These counts move charge from anions to cations, so they compare only between sites with like neighbours, and to about 0.03 electron. In our tests an imbalance of under 0.2 electron followed the gradient poorly.", "At Hf1, Hf2, Te1, Te2 and Te3, a coarser mesh of k-points may change the gradient by up to a quarter, or by 0.04 × 10²¹ V/m² where it is small.", "Where the asymmetry is near 1, Vzz's sign and axis say little."]}, "run_times": {"this_property": ["r²SCAN+rVV10 single point with electric field gradients, 2 runs (10 atoms): 60 s (756 k-points) and 78 s (1,728 k-points) on 16 vCPUs (Intel Xeon).", "r²SCAN+rVV10 single point (10 atoms, 405 k-points): 31 s on 16 vCPUs (Intel Xeon).", "Together these used 45 vCPU-minutes."]}}